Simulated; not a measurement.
{"formula": "PtSbS", "space_group": "Pca2_1", "property": "band gap", "method": {"name": "HSE06, without phonons or spin–orbit coupling, but for the values that name the coupling", "program": "dft", "known_error": "In our tests HSE06 closed several narrow gaps, of up to 0.3 eV, and an optical one of 0.75 eV. A zero can also be false where the real crystal has a lower symmetry."}, "notes": ["The calculation keeps the crystal's symmetry, so it could miss a gap that needs orbitals or charges to order, or atoms to pair."], "caution": "The crystal's structure or ground state is in some doubt; see the notes after the results.", "values": {"band_gap_eV": 0.0, "band_gap_with_spin_orbit_eV": 0.0}, "measured": ["Measured on PtSbS (P213): band gap 0 eV (a metal, no gap)."], "structure": {"cell": {"a": 6.131, "b": 6.088, "c": 6.715}, "sites": [["Pt", "4a", -0.0093, 0.2431, 0], ["Sb", "4a", 0.1093, 0.6332, 0.1297], ["S", "4a", 0.1363, 0.1258, 0.4336]], "relaxed_in": "r²SCAN", "starting_structure": "a calculated one from the Alexandria database"}, "ground_state": {"method": "r²SCAN", "program": "dft", "energy_above_hull_meV_per_atom": 37, "band_gap_eV": 0.0, "band_gap_with_spin_orbit_eV": 0.0, "magnetic_order": "none"}, "notes_on_the_results": {"notes": ["When HSE06 is made self-consistent with spin–orbit coupling, there is still no gap.", "The remaining notes are on the crystal's structure and ground state.", "Another structure of this formula, one from the Materials Project in space group P2_13, lies 8 meV per atom below the crystal."]}, "run_times": {"this_property": ["HSE06 single point with band energies (12 atoms, 64 k-points, bands at 3 k-points): 45 s on 16 vCPUs (Intel Xeon).", "HSE06 single point (12 atoms, 64 k-points): 32 s on 16 vCPUs (Intel Xeon).", "r²SCAN+SOC single point with band energies (12 atoms, 120 k-points, with a search for the band edges over many further k-points): 12 s on 16 vCPUs (AMD EPYC).", "HSE06+SOC single point with band energies (12 atoms, 64 k-points, bands at 1 k-point): 5.0 min on 32 vCPUs (Intel Xeon).", "Together these used 3.1 vCPU-hours."]}}